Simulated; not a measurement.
{"formula": "Zr2IrAu", "space_group": "Amm2", "property": "optical response and colour of a metal", "method": {"name": "r²SCAN", "program": "dft", "known_error": "In our tests on 21 metals, its reflectance near 633 nm missed the measured one by 4 percentage points in the median, but by 19 to 28 in copper, TiN and AuAl₂, and in an earlier test by 38 in VN."}, "notes": ["The spectrum is that of independent particles, without local fields or spin–orbit coupling. The free electrons' damping isn't calculated, but taken as 0.1 eV. The transitions between bands are smeared by 0.1 eV, and their lifetimes, which would smooth peaks and dips, are left out.", "A reflectance is a flat surface's at normal incidence, and the colour is that of its mirror reflection in daylight. They and ε are means over polarisations. The film is free-standing and has that mean ε, and the sunlight is AM1.5G. The sphere is far smaller than the wavelength, and a value for a range is a mean over photon energy.", "r²SCAN puts the filled d bands of Au too high, so any transitions from them begin too low, in a true metal by some tenths of an eV.", "The lowest plasmon is taken as the first energy at which ε₁ rises through zero with an ε₂ under 2, or under 5 if that zero is sharp. The strongest peak of energy loss can lie far higher. Over 8 eV ε₁ often grazes zero, so the plasmon can be many eV wide, and another zero could have counted. Its energy hasn't been tested against measurement."], "structure": {"cell": {"a": 4.343, "b": 3.405, "c": 10.467}, "sites": [["Zr", "2a", 0, 0, 0], ["Zr", "2b", 0.5, 0, 0.288], ["Ir", "2a", 0, 0, 0.7433], ["Au", "2b", 0.5, 0, 0.5595]], "relaxed_in": "r²SCAN", "starting_structure": "a calculated one from the Alexandria database"}, "values": {"unscreened_plasma_energy_of_free_electrons_eV": 3.46, "least_unscreened_plasma_energy_over_polarisations_eV": 3.15, "polarisation_of_plasmon_and_onset": "along b", "lowest_plasmon_eV": 13.61, "interband_onset_eV": null, "reflectance_percent": {"450 nm": 49, "550 nm": 49, "633 nm": 50, "650 nm": 51}, "permittivity_at_633_nm": {"ε1": 2.5, "ε2": 17}, "interband_ε2": {"0.5 eV": 87, "0.75 eV": 56, "1 eV": 45, "1.25 eV": 30, "1.5 eV": 24, "2 eV": 17, "3 eV": 16, "5 eV": 9.2}, "colour_CIELAB": {"L*": 76, "a*": 1, "b*": 1, "C*": 2}, "sunlight_absorbed_by_an_opaque_piece_percent": 43, "daylight_through_a_10_nm_film_percent": 26, "width_of_hyperbolic_range_eV": 0.0, "absorption_of_a_small_sphere_in_water_um2_per_um3": {"400 to 700 nm": 13, "700 to 1350 nm": 5.2}, "mean_interband_ε2_from_800_to_2500_nm": 45}, "ground_state": {"method": "r²SCAN", "program": "dft", "energy_above_hull_meV_per_atom": 0, "magnetic_order": "none"}, "notes_on_the_results": {"notes": ["The free electrons' plasma energy is 3.46 eV (3.4 along a, 3.8 along b and 3.1 along c). The plasmon is given for light polarised along b, where the crystal conducts best. That polarisation's ε₁ first rises through zero at 0.32 eV, but with an ε₂ of 126 that is too damped to count as a plasmon. The lowest zero that is sharp, or has little loss, is the plasmon at 13.61 eV.", "Up to 8 eV, the mean ε₂ of the transitions between bands has a local peak of 89 at 0.5 eV. For light polarised along b, the ε₂ of the transitions between bands is already over 1 at 0.3 eV, the lowest energy that is looked at, so no onset is given. A clear window, in which it stays under 1 just above the plasmon, is looked for only where the plasmon lies under 5 eV.", "At 633 nm, by axis, ε is 6.1 + 15i along a, −6.8 + 18i along b and 8.1 + 17i along c. Depending on the polarisation, it reflects 44% along a, 61% along b and 46% along c, a contrast of 16 points by the unrounded values.", "The absorption of a small sphere of it in water has no strong, clear peak between 0.5 and 5 eV, but rises to 58 μm² per μm³ by 5 eV. The sphere's plasmon needs ε₁ near −3.5 and a small ε₂.", "From 1.23 eV to 2.50 eV, ε₁ is negative for one polarisation and positive for another, and that is the widest of several such stretches. But to count as hyperbolic it has to be larger in size than ε₂ in both, and no such range is 0.05 eV wide. Within that stretch it comes nearest at 1.87 eV, where ε is 3.9 + 16i along a, −8.0 + 19i along b and 7.2 + 17i along c."]}, "run_times": {"this_property": ["r²SCAN single point with independent-particle optics (4 atoms, 756 k-points, 378-point k-mesh for the optics, 70 bands, k·p interpolation between the k-points): 43 s on 4 vCPUs (AMD EPYC)."]}}